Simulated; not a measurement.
{"formula": "Tl2TmF5", "space_group": "Immm", "property": "orbital make-up of the electronic states", "method": {"name": "r²SCAN, with Löwdin's projections of the states", "program": "our DFT code", "known_error": "In our tests on 61 crystals, our DFT code and VASP agreed within 0.05 eV on a centre and 1 point on a share nine times in ten, but another choice of orbitals often changes a share by 10 to 60% of itself, and typically moves a centre by 0.1 eV, or by 0.3 for an early metal's d and 0.7 for a metal's p."}, "notes": ["Our DFT code projects the states on free atoms' orbitals, made orthogonal by Löwdin's method, and our own script averages over energy, so counts and shares are approximate.", "A shell's centre is the mean energy of the middle 80% of its filled states, over all its element's atoms, and its marks are the means around their 10% and 90% points. Its count includes its share of the bonds, so a formally empty shell has one too.", "What a shell has below the lowest energy that is counted, as in the 2s bands of N, O and F, is left out, so its count can be short.", "Energies are from the valence-band top, and states are counted down to −12 eV, or −17 for Tl 6s. A shell may have gaps between its marks, so its centre is a mean and needn't be a level. Weight in a distant band can pull a mark far out, and the centre too.", "The shares of the highest filled and the lowest empty state are means over any states that are degenerate with them. Those within 0.3 eV can differ, since a flatter band nearby can outweigh that state.", "The rest of the states lies in shells that aren't named, such as most elements' outer s, or in no orbital, as between the atoms. Most metals' empty p shells aren't projected on, so their neighbours' counts and shares take in part of that weight.", "The d shell of Tm is wide enough to take in part of the neighbours' states, so its weight in the filled states can be too high.", "These states are calculated without spin–orbit coupling, which would split Tl 6p.", "The remaining notes are on the crystal's structure and ground state.", "Tm is calculated as trivalent, with its 4f electrons held in the core, so their moment and levels are left out. Its PAW file is pslibrary's, regenerated with an added f projector that was set by agreement with VASP.", "Tm's empty 4f level may really lie below the conduction band, and narrow the gap.", "The gap in r²SCAN is usually too narrow, unless a real 4f level lies inside it.", "With spin–orbit coupling a gap in r²SCAN is usually too narrow, so it needn't be nearer the real one than the gap without.", "The ground state's values with spin–orbit coupling are our DFT code's without it, plus the changes that VASP finds in r²SCAN, since our DFT code can't add it with our PAW files that hold 4f electrons in the core."], "caution": "The crystal's structure or ground state is in some doubt; see the notes after the results.", "values": {"filled_shells": {"Tl 6s": {"electrons_per_atom": 1.8, "centre_eV": -2.08, "lower_mark_eV": -4.4, "upper_mark_eV": -0.2}, "Tl 6p": {"electrons_per_atom": 0.4, "centre_eV": -2.89, "lower_mark_eV": -4.1, "upper_mark_eV": -1.0}, "Tm 5d": {"electrons_per_atom": 1.0, "centre_eV": -3.7, "lower_mark_eV": -4.6, "upper_mark_eV": -2.5}, "F 2p": {"electrons_per_atom": 5.6, "centre_eV": -2.89, "lower_mark_eV": -4.1, "upper_mark_eV": -1.9}}, "shares_within_0.3_eV_of_the_valence_band_top_percent": {"Tl 6s": 60, "F 2p": 37, "Tl 6p": 1, "Tm 5d": 1, "the rest": 1}, "shares_within_0.3_eV_of_the_conduction_band_bottom_percent": {"Tl 6p": 78, "F 2p": 5, "Tl 6s": 4, "Tm 5d": 1, "the rest": 12}, "shares_of_the_highest_filled_state_percent": {"Tl 6s": 63, "F 2p": 36}, "shares_of_the_lowest_empty_state_percent": {"Tl 6p": 78, "F 2p": 5, "Tl 6s": 2, "Tm 5d": 1, "the rest": 14}}, "structure": {"cell": {"a": 4.309, "b": 6.447, "c": 11.416}, "sites": [["Tl", "4i", 0, 0, 0.3354], ["Tm", "2a", 0, 0, 0], ["F", "2b", 0, 0.5, 0.5], ["F", "8l", 0, 0.2243, 0.1362]], "relaxed_in": "r²SCAN", "starting_structure": "a calculated one from the Alexandria database"}, "ground_state": {"method": "r²SCAN", "program": "our DFT code", "energy_above_hull_meV_per_atom": 41, "magnetic_order_without_4f_moments": "none"}, "notes_on_the_results": {"notes": ["The remaining notes are on the crystal's structure and ground state.", "The crystal's relaxation began in space group C2/c with 16 atoms in the primitive cell, and ended within 0.03 Å of the higher symmetry of space group Immm.", "The ground state's band edges weren't searched for again with spin–orbit coupling, so its gap with that may be too wide."]}, "run_times": {"this_property": ["Our DFT code, r²SCAN single point with density of states (8 atoms, 6×6×6 k-mesh, 14×14×14 k-mesh for the density of states): 29 s on 16 vCPUs (Intel Xeon)."]}}